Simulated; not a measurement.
{"series": "P on F's site in different crystals", "what_changes": "the host, in order of its band gap", "about": "These values are gathered from the members' own records, and the series may have further members that aren't given here. A pair of members is compared in the methods that have both. The methods disagree on it if two put it in opposite orders, each by more than any stated margin, and it's otherwise too close to tell if one is within that margin. Signs are counted likewise. A percentage is null where the mean size is within the margin. Agreement between methods doesn't show that they're right.", "quantities": [{"quantity": "the donor level, at which it stops being positive, in eV below the conduction-band bottom", "methods_and_checks": ["Each member is one guest atom in a supercell at one k-point, corrected for the cell's size, and usually by a larger cell in r²SCAN, which in narrow gaps has four. With VASP its structures were searched for in PBEsol and relaxed in r²SCAN, with rVV10 where that is named. The hybrids HSE06 and DD-RSH-CAM, in our DFT code, start mainly from those and from each other's, and r²SCAN's levels are set against HSE06's band edges, so the three aren't independent. Spin–orbit coupling is left out. Where an element has several sites, members may be on different ones. A value that isn't settled is left out, and the members' own records have further doubts. On 104 measured levels r²SCAN was 14% of the gap off on average, which passed our mark. It missed on 3d metals on a site and in Ge. On 105 measured levels HSE06 was 13% of the gap off on average, which passed our mark. It missed on 3d metals on a site, on interstitials and in Ge. On 98 measured levels DD-RSH-CAM was 16% of the gap off on average, which passed our mark. It missed on 3d metals on a site, on interstitials, in Ge, on single acceptors, on interstitial hydrogen and on 3d metals. The tests of the method as it's run here weren't blind: the calculation, and our rules for which values count, were refined after results on those cases had been seen, though nothing was fitted to them. In earlier blind tests against measurement, all three passed our mark on hydrogen and missed it on single donors, and r²SCAN passed it on 3d metals and missed it on single acceptors. A level in the gap is never negative, so the tally of signs says nothing here."], "members": [{"member": "YOF (R-3m)", "note": "It is (+2/0) in r²SCAN. It is (+4/0) in HSE06 and DD-RSH-CAM.", "r²SCAN": 3.21, "HSE06": 3.08, "DD-RSH-CAM": 3.66}, {"member": "CaF2 (Fm-3m)", "r²SCAN": 4.07, "HSE06": 4.14, "DD-RSH-CAM": 5.2}, {"member": "MgF2 (P4_2/mnm)", "note": "It was also given starting structures that our other runs suggested, which other members may have lacked.", "r²SCAN": 4.48, "HSE06": 4.31, "DD-RSH-CAM": 5.73}], "agreement": {"margin": 0.05, "all methods": {"on_each_member's_sign": {"agree": 3, "disagree": 0}, "on_each_pair's_order": {"agree": 3, "disagree": 0}}, "HSE06 against r²SCAN": {"on_each_member's_sign": {"agree": 3, "disagree": 0}, "on_each_pair's_order": {"agree": 3, "disagree": 0}, "mean_difference": -0.0767, "mean_absolute_difference_as_percent_of_the_mean_size": 3.1, "mean_absolute_difference_in_changes_between_members_as_percent_of_their_mean_size": 18.9}, "DD-RSH-CAM against r²SCAN": {"on_each_member's_sign": {"agree": 3, "disagree": 0}, "on_each_pair's_order": {"agree": 3, "disagree": 0}, "mean_difference": 0.943, "mean_absolute_difference_as_percent_of_the_mean_size": 24.1, "mean_absolute_difference_in_changes_between_members_as_percent_of_their_mean_size": 63.0}}}, {"quantity": "the acceptor level, at which it turns negative, in eV above the valence-band top", "methods_and_checks": ["Each member is one guest atom in a supercell at one k-point, corrected for the cell's size, and usually by a larger cell in r²SCAN, which in narrow gaps has four. With VASP its structures were searched for in PBEsol and relaxed in r²SCAN, with rVV10 where that is named. The hybrids HSE06 and DD-RSH-CAM, in our DFT code, start mainly from those and from each other's, and r²SCAN's levels are set against HSE06's band edges, so the three aren't independent. Spin–orbit coupling is left out. Where an element has several sites, members may be on different ones. A value that isn't settled is left out, and the members' own records have further doubts. On 104 measured levels r²SCAN was 14% of the gap off on average, which passed our mark. It missed on 3d metals on a site and in Ge. On 105 measured levels HSE06 was 13% of the gap off on average, which passed our mark. It missed on 3d metals on a site, on interstitials and in Ge. On 98 measured levels DD-RSH-CAM was 16% of the gap off on average, which passed our mark. It missed on 3d metals on a site, on interstitials, in Ge, on single acceptors, on interstitial hydrogen and on 3d metals. The tests of the method as it's run here weren't blind: the calculation, and our rules for which values count, were refined after results on those cases had been seen, though nothing was fitted to them. In earlier blind tests against measurement, all three passed our mark on hydrogen and missed it on single donors, and r²SCAN passed it on 3d metals and missed it on single acceptors. A level in the gap is never negative, so the tally of signs says nothing here."], "members": [{"member": "YOF (R-3m)", "r²SCAN": 3.95, "HSE06": 4.12, "DD-RSH-CAM": 5.32}, {"member": "CaF2 (Fm-3m)", "r²SCAN": 5.83, "HSE06": 6.03, "DD-RSH-CAM": 8.7}, {"member": "MgF2 (P4_2/mnm)", "note": "It was also given starting structures that our other runs suggested, which other members may have lacked.", "r²SCAN": 6.68, "HSE06": 6.67, "DD-RSH-CAM": 9.99}], "agreement": {"margin": 0.05, "all methods": {"on_each_member's_sign": {"agree": 3, "disagree": 0}, "on_each_pair's_order": {"agree": 3, "disagree": 0}}, "HSE06 against r²SCAN": {"on_each_member's_sign": {"agree": 3, "disagree": 0}, "on_each_pair's_order": {"agree": 3, "disagree": 0}, "mean_difference": 0.12, "mean_absolute_difference_as_percent_of_the_mean_size": 2.3, "mean_absolute_difference_in_changes_between_members_as_percent_of_their_mean_size": 7.7}, "DD-RSH-CAM against r²SCAN": {"on_each_member's_sign": {"agree": 3, "disagree": 0}, "on_each_pair's_order": {"agree": 3, "disagree": 0}, "mean_difference": 2.52, "mean_absolute_difference_as_percent_of_the_mean_size": 45.9, "mean_absolute_difference_in_changes_between_members_as_percent_of_their_mean_size": 71.1}}}, {"quantity": "formation energy from the elements at 0 K, with the Fermi level in mid-gap, in eV", "methods_and_checks": ["The guest comes from its element at 0 K, and any atom that it replaces returns to its own, so no compound limits their chemical potentials. The Fermi level is in the middle of HSE06's gap, and each method has its own lowest charge there. The elements have r²SCAN's structures and magnetic orders in each method, but for weak moments and moves worth under 0.05 eV, and any change that r²SCAN found in a larger supercell is added in each. Unless it's noted otherwise, the r²SCAN and rev-vdW-DF2 values are VASP's, shifted by our DFT code's difference from it on single points in r²SCAN. The HSE06 value comes from the same code and supercells as its levels, with no dispersion forces. The rev-vdW-DF2 value comes from single points in VASP on r²SCAN's structures and spins, at each charge within 0.5 eV of the lowest in r²SCAN. HSE06's and rev-vdW-DF2's formation energies haven't been checked against measurements."], "members": [{"member": "YOF (R-3m)", "note": "The charge in mid-gap is +4 in r²SCAN, +4 in HSE06, +2 in rev-vdW-DF2.", "r²SCAN": 9.62, "HSE06": 8.83, "rev-vdW-DF2": 9.62}, {"member": "CaF2 (Fm-3m)", "note": "The charge in mid-gap is +1 in r²SCAN, +2 in HSE06, +2 in rev-vdW-DF2.", "r²SCAN": 10.14, "HSE06": 9.8, "rev-vdW-DF2": 9.79}, {"member": "MgF2 (P4_2/mnm)", "note": "The charge in mid-gap is +1 in r²SCAN, +2 in HSE06, +2 in rev-vdW-DF2. It was also given starting structures that our other runs suggested, which other members may have lacked.", "r²SCAN": 10.03, "HSE06": 9.75, "rev-vdW-DF2": 9.84}], "agreement": {"margin": 0.1, "all methods": {"on_each_member's_sign": {"agree": 3, "disagree": 0}, "on_each_pair's_order": {"agree": 2, "disagree": 0, "too_close_to_tell": 1}}, "HSE06 against r²SCAN": {"on_each_member's_sign": {"agree": 3, "disagree": 0}, "on_each_pair's_order": {"agree": 2, "disagree": 0, "too_close_to_tell": 1}, "mean_difference": -0.47, "mean_absolute_difference_as_percent_of_the_mean_size": 4.7, "mean_absolute_difference_in_changes_between_members_as_percent_of_their_mean_size": 98.1}, "rev-vdW-DF2 against r²SCAN": {"on_each_member's_sign": {"agree": 3, "disagree": 0}, "on_each_pair's_order": {"agree": 2, "disagree": 0, "too_close_to_tell": 1}, "mean_difference": -0.18, "mean_absolute_difference_as_percent_of_the_mean_size": 1.8, "mean_absolute_difference_in_changes_between_members_as_percent_of_their_mean_size": 67.3}}}]}